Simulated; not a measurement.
{"formula": "Sr6Rh2Ag", "space_group": "P-31m", "property": "electric field gradients and quadrupole couplings", "method": {"name": "r²SCAN", "program": "dft", "known_error": "In our tests on 74 crystals, 83 quadrupole couplings of various elements lay typically 10% from the measured ones, and within 25% four times in five, though small ones can be far off."}, "notes": ["The gradients are for atoms at rest. Vzz is the tensor's principal value of largest size. A coupling is the size of eQVzz/h, for the isotope's tabulated quadrupole moment Q (Stone, IAEA, INDC(NDS)-0833, 2021)."], "caution": "Some of these results are doubtful; see the notes after them.", "structure": {"cell": {"a": 7.466, "c": 7.255}, "sites": [["Sr", "6k", 0.3493, 0, 0.2283], ["Rh", "2c", "1/3", "2/3", 0], ["Ag", "1b", 0, 0, 0.5]], "relaxed_in": "r²SCAN", "starting_structure": "a calculated one from the Alexandria database"}, "values": {"sites": {"Sr": {"Vzz_1e21_V_per_m2": 4.56, "asymmetry": 0.6, "Vzz_axis": "at 86° to its shortest bond (to Rh)", "isotope": "87Sr", "quadrupole_coupling_size_MHz": 33.6, "highest_NQR_line_MHz": 5.44}, "Rh": {"Vzz_1e21_V_per_m2": -0.52, "asymmetry": 0.0}, "Ag": {"Vzz_1e21_V_per_m2": -0.17, "asymmetry": 0.0}}}, "ground_state": {"method": "r²SCAN", "program": "dft", "energy_above_hull_meV_per_atom": 54, "magnetic_order": "none"}, "notes_on_the_results": {"notes": ["At Rh and Ag, a coarser mesh of k-points may change the gradient by up to a quarter, or by 0.04 × 10²¹ V/m² where it is small."]}, "run_times": {"this_property": ["r²SCAN single point with electric field gradients, 2 runs (9 atoms): 13 s (9×9×9 k-mesh) and 17 s (1,200 k-points) on 16 vCPUs (AMD EPYC)."]}}